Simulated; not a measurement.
{"title": "On CoCl₂(10-14) with one added CoCl₂ unit, one Co atom takes 1 TMEDA", "sort": "ligand addition", "process": "A model of a step in thermal atomic layer etching. Materials and reagents are varied systematically, so this pair needn't be a known or workable etch.", "surface": "CoCl₂(10-14) with one added CoCl₂ unit. The reacting atom is the added Co. As prepared it has 4 Cl as neighbours, of which 1 Cl is terminal. But the starting surface here is a rebuilt form that a search found, 0.15 eV below the prepared one in r²SCAN+rVV10, in which the Co atom has moved 2.9 Å and has 4 Cl as neighbours.", "notation": "Each energy is that of its equation's right side less the left, so it's negative where energy is released. What isn't in square brackets is a gas. TMEDA is tetramethylethylenediamine.", "series": [{"series": "On chlorides, heavier halides and chlorinated surfaces, a metal atom takes 1 TMEDA", "what_changes": "the surface", "here": "CoCl₂(10-14) with one added CoCl₂ unit"}, {"series": "On CoCl₂(10-14) with one added CoCl₂ unit, one Co atom takes 1 of a neutral base", "what_changes": "the ligand", "here": "TMEDA"}], "method": {"slab": "The slab was cut from the crystal, at r²SCAN+rVV10's lattice, as a stoichiometric and nonpolar one whose ending the learned potential PET-MAD chose. Both its sides were relaxed in r²SCAN+rVV10 before its lowest atoms were held. One formula unit was then put on top, in the lowest place that the potential found, as a model of a rough surface. Its ions start in high spin, all parallel. The searches for lower electronic states keep that order, and no Hubbard U is used. For this record DFT relaxed all but the 18 held atoms of the slab's 75 (Co₂₅Cl₅₀), in a periodic cell of 12.70 by 12.70 Å at 67° (1.49 nm²) that is 30 Å high.", "dft": "Plane-wave PAW DFT in our DFT code, with a cutoff of 570 eV (around which the plane waves fade out), the Γ point alone, Gaussian smearing of 0.02 eV and a dipole correction. Each gas is one molecule in a box, at the same cutoff. Structures were converged on r²SCAN+rVV10's own forces, to 0.03 eV/Å unless a doubt says otherwise, by our optimiser, in which a learned potential only chooses the next point. Each energy is then a single point with a search for lower electronic states, magnetic ones included. The values in HSE06-D3(BJ), rev-vdW-DF2, RPBE and ωB97M-V are such single points on r²SCAN+rVV10's structures, and not those methods' own minima or saddles. RPBE has no dispersion term, so can put a state that dispersion binds, as it does a large adsorbed molecule, far too high.", "search": "Each changed surface was searched with the potential PET-MAD-S 1.6, learned from r²SCAN without spin, with D3(BJ) added, in 240 to 480 relaxations from random starts, short hot dynamics, ligands placed anew and hops of anions. That potential was shown Mg in place of Co, and Zn for the reacting atom. The lowest forms were then annealed and ranked again by a second learned potential, for further starts. Only forms in which every ligand is whole and bonded to the reacting atom, and no other metal atom has moved by over 1.6 Å, were counted. Those counts include a deeper search, from new starts and with more moves of anions, for the surface without its Co atom and 2 Cl. The vacancy was also searched without the limit on moves, which gained 0.1 eV at most. More starts were then made from these states' forms and their relatives' (with other ligands, or more or fewer, on this slab or a like one), and most were first relaxed and ranked with a second learned potential. Such a start led DFT to the given form of [the starting surface]. This record's counts and times leave out that ranking, and the starts that weren't kept. Molecules' shapes and spins were searched with the learned potential OrbMol-v2. DFT relaxed the lowest one or few of each, and its own lowest is given. A lower form may exist.", "crystal": "The bulk crystal is CoCl₂ in the space group R-3m, relaxed in r²SCAN+rVV10, with a 7×7×7 mesh of k-points. It starts as a ferromagnet, and its largest moment in μB ends at 2.7 in HSE06-D3(BJ), 2.5 in RPBE, 2.5 in rev-vdW-DF2, 2.6 in r²SCAN+rVV10 and 2.7 in ωB97M-V."}, "known_errors": ["This sort of step hasn't been checked against measurements on surfaces.", "A search with twice the effort and another seed led DFT to a form of one of the changed surfaces over 0.1 eV lower in 11 of 46 repeated cases (by up to 1.33 eV). Those repeats were made without any deeper search. On halides, slabs with 1.5 to 2.1 times the atoms changed 12 cases' energies by 0.076 eV on average (2.1% of their mean size), and by at most 0.22. VASP, on the same structures and where it found the same total moments, changed 26 cases' energies by 0.035 eV on average (1.3% of their mean size), and by at most 0.18. A finer k-mesh changed 24 cases' energies by 0.007 eV on average (0.2% of their mean size), and by at most 0.08.", "With two or more ligands on the atom, one search alone can miss a far lower form. ", "Molecules and crystals passed our check of the changes between like cases, against measured or tabulated enthalpies, which include the vibrations that these energies lack. r²SCAN+rVV10's mean errors, with their shares of the enthalpies' mean size, were 0.17 eV (5%) for 19 sublimations of halides, 0.10 eV (9%) for 13 gaseous dimers and adducts, 0.31 eV (33%) for 9 gas reactions that each exchange two to four F for Cl (half of it from InF₃ alone) and 0.33 eV (35%) for 4 reactions that form gaseous acetylacetonates. In the first two groups its values mostly lie above the enthalpies. On r²SCAN+rVV10's structures the four shares were 4, 8, 50 and 52% in HSE06-D3(BJ); 11, 10, 39 and 46% in rev-vdW-DF2; 43, 42, 41 and 53% in RPBE; 4, 5, 35 and 24% in ωB97M-V.", "Energies are electronic ones, extrapolated to no smearing, with no zero-point, thermal or entropy terms and no spin–orbit coupling. They hold for this slab and coverage, and the slab's size wasn't varied for this case.", "These are differences between minima. No barrier was calculated, nor any decomposition of the ligands, and each gas is the one written molecule, though some would condense or form larger ones."], "values": [{"quantity": "energy to take up the last ligand", "definition": "[the starting surface] + TMEDA → [the surface with 1 TMEDA on its Co atom]", "eV": {"r²SCAN+rVV10": -2.59, "HSE06-D3(BJ)": -2.62, "rev-vdW-DF2": -2.18, "RPBE": -1.04, "ωB97M-V": -2.9}, "agreement": "The 4 methods with dispersion agree on the sign, and span 0.72 eV, or 28% of r²SCAN+rVV10's value. RPBE, without dispersion, has the same sign as r²SCAN+rVV10."}, {"quantity": "energy for the atom to leave with its ligands", "definition": "[the surface with 1 TMEDA on its Co atom] → [the surface without its Co atom and 2 Cl] + CoCl₂(TMEDA)", "eV": {"r²SCAN+rVV10": 1.77, "HSE06-D3(BJ)": 1.71, "rev-vdW-DF2": 1.53, "RPBE": 0.0, "ωB97M-V": 1.88}, "agreement": "The 4 methods with dispersion agree on the sign, and span 0.35 eV, or 20% of r²SCAN+rVV10's value."}, {"quantity": "energy for the atom to leave as its plain halide", "definition": "[the starting surface] → [the surface without its Co atom and 2 Cl] + CoCl₂", "eV": {"r²SCAN+rVV10": 1.56, "HSE06-D3(BJ)": 1.38, "rev-vdW-DF2": 1.44, "RPBE": 0.37, "ωB97M-V": 1.33}, "agreement": "The 4 methods with dispersion agree on the sign, and span 0.23 eV, or 15% of r²SCAN+rVV10's value. RPBE, without dispersion, has the same sign as r²SCAN+rVV10."}, {"quantity": "energy of the whole removal from this site", "definition": "[the starting surface] + TMEDA → [the surface without its Co atom and 2 Cl] + CoCl₂(TMEDA)", "eV": {"r²SCAN+rVV10": -0.82, "HSE06-D3(BJ)": -0.91, "rev-vdW-DF2": -0.65, "RPBE": -1.05, "ωB97M-V": -1.02}, "agreement": "The 4 methods with dispersion agree on the sign, and span 0.37 eV, or 45% of r²SCAN+rVV10's value. RPBE, without dispersion, has the same sign as r²SCAN+rVV10."}, {"quantity": "energy of the whole removal from the bulk crystal", "definition": "[one Co atom's share of the bulk crystal] + TMEDA → CoCl₂(TMEDA)", "eV": {"r²SCAN+rVV10": -0.08, "HSE06-D3(BJ)": 0.06, "rev-vdW-DF2": -0.2, "RPBE": -0.65, "ωB97M-V": 0.03}, "agreement": "The 4 methods with dispersion disagree on the sign, and span 0.26 eV. RPBE, without dispersion, has the same sign as r²SCAN+rVV10."}], "notes": ["With 1 TMEDA, the Co atom has moved 3.9 Å from its place in the rebuilt surface.", "In rev-vdW-DF2 a slab has next to no gap where r²SCAN+rVV10 gives it one, so those values are less sure.", "HSE06-D3(BJ)'s values are less sure, since the program warned of the starting surface, the surface with 1 TMEDA on its Co atom and the surface without its Co atom and 2 Cl (dispersion reference change).", "D3's coefficients for Co switch near these structures, by a step of about 0.05 eV for each such atom, so HSE06-D3(BJ)'s values, and any that build on them, are less sure."], "states": {"about": "All of these are r²SCAN+rVV10's, unless a key names another method. An atom's number is its place in the cell, and a bonded neighbour is any atom within about 1.3 times the sum of the covalent radii. Atoms' moments are Hirshfeld's. A slab's gap and edges are those of the whole thin slab at its k-points, surface states and underside included, so they aren't the material's own. Where a molecule has no bound empty level, its LUMO is a state of its box. The dipole is the whole cell's, and is positive where its positive end is on top. Numbers differ from state to state. Positions are those of the reacting atom, its ligands and their bonded neighbours, or of the atoms around a vacancy, with the vacuum along +z.", "each": [{"state": "the starting surface", "formula": "Co₂₅Cl₅₀", "other_starts_relaxed_by_dft_lie_higher_by_eV": [0.15], "bonded_neighbours_Å": {"Co73": "Cl74 2.19, Cl75 2.19, Cl63 2.30, Cl45 2.39"}, "bonds_that_tie_it_to_the_surface_Å": {"Co73": [2.19, 2.19, 2.3, 2.39]}, "bader_charges_e": {"Co73": 1.1}, "moments_muB": {"cell": 75.0, "Co73": 2.51, "sizes on the other Co": "2.62 to 2.64"}, "gap_eV": {"r²SCAN+rVV10": 1.24, "HSE06-D3(BJ)": 3.71}, "band_edges_from_the_vacuum_eV": {"r²SCAN+rVV10": {"highest_filled": -6.59, "lowest_empty": -5.35}, "HSE06-D3(BJ)": {"highest_filled": -7.79, "lowest_empty": -4.08}}, "dipole_e_Å": -0.15, "positions_Å": "Cl45 9.24 -4.32 13.93; Cl63 7.39 -1.58 14.16; Co73 8.33 -3.00 15.70; Cl74 10.11 -1.91 16.36; Cl75 6.64 -4.23 16.36"}, {"state": "the surface with 1 TMEDA on its Co atom", "formula": "Co₂₅C₆H₁₆N₂Cl₅₀", "other_starts_relaxed_by_dft_lie_higher_by_eV": [0.03, 0.21, 0.23], "bonded_neighbours_Å": {"Co73": "N81 2.09, N76 2.25, Cl75 2.27, Cl74 2.28, Cl62 2.46"}, "bonds_that_tie_it_to_the_surface_Å": {"Co73": [2.27, 2.28, 2.46]}, "ligands'_bonds_to_metal_atoms_Å": ["TMEDA: N76–Co73 2.25, N81–Co73 2.09"], "rise_from_its_starting_place_Å": 0.83, "bader_charges_e": {"Co73": 1.19, "N76": -1.04, "N81": -1.06, "sum over the ligands": 0.22}, "moments_muB": {"cell": 75.0, "Co73": 2.58, "sizes on the other Co": "2.61 to 2.64"}, "gap_eV": {"r²SCAN+rVV10": 1.38, "HSE06-D3(BJ)": 3.87}, "band_edges_from_the_vacuum_eV": {"r²SCAN+rVV10": {"highest_filled": -4.82, "lowest_empty": -3.44}, "HSE06-D3(BJ)": {"highest_filled": -5.94, "lowest_empty": -2.07}}, "dipole_e_Å": 1.4, "positions_Å": "Cl62 10.35 0.41 14.12; Co73 10.63 0.00 16.53; Cl74 9.61 -2.03 16.33; Cl75 12.89 -0.01 16.34; N76 10.79 -0.23 18.77; C77 11.89 0.58 19.32; C78 10.95 -1.61 19.24; C79 9.48 0.30 19.18; C80 9.25 1.66 18.56; N81 9.39 1.59 17.09; C82 8.06 1.33 16.47; C83 9.95 2.85 16.56; H84 12.83 0.09 19.10; H85 11.92 1.57 18.87; H86 11.78 0.68 20.41; H87 10.11 -2.21 18.91; H88 11.02 -1.64 20.33; H89 11.86 -2.03 18.80; H90 9.41 0.37 20.28; H91 8.72 -0.41 18.84; H92 8.26 2.04 18.83; H93 9.98 2.37 18.94; H94 7.64 0.41 16.87; H95 7.38 2.17 16.69; H96 8.17 1.23 15.40; H97 10.05 2.78 15.48; H98 9.31 3.70 16.80; H99 10.94 3.01 16.98"}, {"state": "TMEDA", "formula": "C₆H₁₆N₂", "bader_charges_e": {"N6": -1.03}}, {"state": "the surface without its Co atom and 2 Cl", "formula": "Co₂₄Cl₄₈", "other_starts_relaxed_by_dft_lie_higher_by_eV": [1.27], "bonded_neighbours_Å": {"Cl62": "Co15 2.32, Co17 2.32", "Cl45": "Co7 2.42, Co17 2.49, Co15 2.49", "Co17": "Cl62 2.32, Cl63 2.32, Cl47 2.35, Cl49 2.49, Cl45 2.49", "Co15": "Cl62 2.32, Cl72 2.32, Cl44 2.35, Cl60 2.49, Cl45 2.49", "Cl72": "Co10 2.32, Co15 2.32", "Co10": "Cl61 2.32, Cl72 2.32, Cl58 2.35, Cl60 2.49, Cl59 2.49"}, "moments_muB": {"cell": 72.0, "sizes on the other Co": "2.62 to 2.64"}, "gap_eV": {"r²SCAN+rVV10": 1.56, "HSE06-D3(BJ)": 3.9}, "dipole_e_Å": 0.01, "positions_Å": "Co10 17.50 11.90 13.64; Co15 14.56 9.95 13.64; Co17 11.62 8.00 13.64; Cl45 14.06 7.51 13.74; Cl62 12.31 10.15 14.15; Cl72 15.25 12.10 14.15"}, {"state": "CoCl₂(TMEDA)", "formula": "CoC₆H₁₆N₂Cl₂", "other_starts_relaxed_by_dft_lie_higher_by_eV": [0.76], "bonded_neighbours_Å": {"Co1": "N4 2.11, N9 2.11, Cl2 2.18, Cl3 2.18"}, "bader_charges_e": {"Co1": 1.15, "Cl2": -0.69, "Cl3": -0.69, "N4": -1.06, "N9": -1.06}, "moments_muB": {"molecule": 3.0, "Co1": 2.56, "Cl2": 0.13, "Cl3": 0.13}, "homo_lumo_gap_eV": {"r²SCAN+rVV10": 1.78, "HSE06-D3(BJ)": 4.34}, "positions_Å": "Co1 9.33 9.67 9.82; Cl2 8.20 9.31 11.65; Cl3 10.25 11.53 9.15; N4 8.26 8.85 8.19; C5 7.05 8.15 8.65; C6 7.88 9.87 7.20; C7 9.24 7.90 7.61; C8 9.99 7.16 8.70; N9 10.71 8.10 9.59; C10 11.95 8.57 8.95; C11 11.04 7.45 10.87; H12 6.55 7.66 7.80; H13 7.30 7.40 9.40; H14 6.38 8.86 9.12; H15 8.77 10.43 6.91; H16 7.18 10.56 7.66; H17 7.42 9.40 6.32; H18 9.93 8.48 7.00; H19 8.73 7.19 6.95; H20 10.69 6.44 8.25; H21 9.29 6.59 9.32; H22 12.43 9.30 9.61; H23 12.64 7.73 8.77; H24 11.73 9.08 8.02; H25 11.68 6.57 10.70; H26 11.56 8.16 11.50; H27 10.12 7.15 11.37"}, {"state": "CoCl₂", "formula": "CoCl₂", "bonded_neighbours_Å": {"Co1": "Cl2 2.06, Cl3 2.06"}, "bader_charges_e": {"Co1": 1.06, "Cl3": -0.53}, "moments_muB": {"molecule": 3.0, "Co1": 2.58, "Cl2": 0.21, "Cl3": 0.21}}]}, "run_times": ["r²SCAN+rVV10 relaxation in our DFT code, with the learned potential PET-MAD choosing the steps, 11 runs (72 to 99 atoms): 349 to 1,624 s each on 16 vCPUs (AMD EPYC, AMD EPYC 9755).", "r²SCAN+rVV10 single point in our DFT code, with a search for lower electronic states, 11 runs (72 to 99 atoms): 265 to 727 s each on 16 vCPUs (AMD EPYC, AMD EPYC 9755, Intel Xeon).", "search for low forms with the learned potential PET-MAD and D3(BJ), 5 runs (72 to 99 atoms): 703 to 1,332 s each on 16 vCPUs (AMD EPYC, Intel Xeon).", "search for low forms with the learned potential PET-MAD and D3(BJ) (75 atoms): 936 s on 32 vCPUs (AMD EPYC).", "rev-vdW-DF2 single point in our DFT code, with a search for lower electronic states, 4 runs (72 to 99 atoms): 110 to 640 s each on 16 vCPUs (AMD EPYC, AMD EPYC 9755, Intel Xeon).", "RPBE single point in our DFT code, with a search for lower electronic states, 4 runs (72 to 99 atoms): 76 to 450 s each on 16 vCPUs (AMD EPYC, AMD EPYC 9755, Intel Xeon).", "HSE06-D3(BJ) single point in our DFT code, with a search for lower electronic states, 3 runs (72 to 75 atoms): 45 to 46 s each on one H100.", "ωB97M-V single point in our DFT code, with a search for lower electronic states, 2 runs (72 to 75 atoms): 138 to 149 s each on one H100.", "anneals by molecular dynamics, and relaxations with a learned potential, and not DFT, 3 runs (72 to 99 atoms): 70 to 110 s each on one shared H100.", "HSE06-D3(BJ) single point in our DFT code, with a search for lower electronic states (99 atoms): 57 s on one H200.", "ωB97M-V single point in our DFT code, with a search for lower electronic states, 2 runs (72 to 99 atoms): 124 to 126 s each on one H200.", "search for a molecule's low forms with the learned potential OrbMol-v2, 3 runs (3 to 27 atoms): 11 to 127 s each on 8 vCPUs (AMD EPYC).", "r²SCAN+rVV10 relaxation of a molecule in our DFT code, with the learned potential OrbMol-v2 choosing the steps, 4 runs (3 to 27 atoms): 31 to 295 s each on 16 vCPUs (AMD EPYC).", "r²SCAN+rVV10 single point of a molecule in our DFT code, with a search for lower electronic states, 2 runs (3 to 24 atoms): 62 to 79 s each on 8 vCPUs (AMD EPYC).", "rev-vdW-DF2 single point of a molecule in our DFT code, with a search for lower electronic states, 2 runs (3 to 24 atoms): 32 to 40 s each on 8 vCPUs (AMD EPYC).", "RPBE single point of a molecule in our DFT code, with a search for lower electronic states, 2 runs (3 to 24 atoms): 18 to 25 s each on 8 vCPUs (AMD EPYC).", "HSE06-D3(BJ) single point of a molecule in our DFT code, with a search for lower electronic states, 3 runs (3 to 27 atoms): 14 to 22 s each on one H200.", "ωB97M-V single point of a molecule in our DFT code, with a search for lower electronic states, 3 runs (3 to 27 atoms): 26 to 48 s each on one H200.", "r²SCAN+rVV10 single point of a molecule in our DFT code, with a search for lower electronic states, 2 runs (27 atoms): 92 to 172 s each on 16 vCPUs (AMD EPYC).", "rev-vdW-DF2 single point of a molecule in our DFT code, with a search for lower electronic states (27 atoms): 38 s on 16 vCPUs (AMD EPYC).", "RPBE single point of a molecule in our DFT code, with a search for lower electronic states (27 atoms): 27 s on 16 vCPUs (AMD EPYC).", "r²SCAN+rVV10 single point of the bulk crystal in our DFT code, with a search for lower electronic states (3 atoms): 8 s on 16 vCPUs (AMD EPYC).", "rev-vdW-DF2 single point of the bulk crystal in our DFT code, with a search for lower electronic states (3 atoms): 6 s on 16 vCPUs (AMD EPYC).", "RPBE single point of the bulk crystal in our DFT code, with a search for lower electronic states (3 atoms): 6 s on 16 vCPUs (AMD EPYC).", "HSE06-D3(BJ) single point of the bulk crystal in our DFT code, with a search for lower electronic states (3 atoms): 100 s on 16 vCPUs (AMD EPYC).", "ωB97M-V single point of the bulk crystal in our DFT code, with a search for lower electronic states (3 atoms): 30 s on one H200."]}